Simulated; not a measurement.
{"formula": "ZnPt3O6", "space_group": "Cmmm", "property": "Seebeck coefficient against doping and temperature", "of": {"carriers": "holes"}, "method": {"name": "Boltzmann equation at a constant relaxation time, on r²SCAN's bands with spin–orbit coupling", "program": "The DFT code and BoltzTraP2 26.3.1", "known_error": "In our tests on 18 doped crystals with gaps under 1 eV in r²SCAN, it missed 76 measured coefficients by 24 μV/K in the median, and nine in ten by under 100."}, "notes": ["The undoped values hang on the gap, and the coefficient above all on the assumption that electrons and holes have the same relaxation time. At 300 K they hold only for a perfect crystal, since a real one's defects can outnumber so few carriers.", "Each mass is that of one parabolic band with as many holes and the same conductivity or Seebeck coefficient. Those are of the holes alone, and count the undoped crystal's own among them.", "While one sign of carrier conducts, the coefficient depends on how the relaxation time changes with energy, and not on its length. The second set of values has scattering in proportion to the density of states, which in doped crystals missed measurements by more, nearly always falling short, and sometimes had the wrong sign.", "The highest power factor is sought among the dopings of 10¹⁷ to 10²¹ per cm³ that give the coefficient the carriers' own sign, and leave the Fermi level within 0.5 eV of the gap.", "Doping only moves the Fermi level in the static crystal's bands, which is crude at 10²¹ per cm³. Phonon drag and polarons are left out, and whether the crystal can be so doped or so heated isn't calculated.", "The remaining notes are on the crystal's structure and ground state.", "The gap of an oxide of Zn, Cd, In or tetravalent Sn in r²SCAN is often half the real one."], "caution": "Some of these results are doubtful; see the notes after them.", "values": {"net_doping_per_cm3": [1e+18, 1e+19, 1e+20, 1e+21], "seebeck_coefficient_microvolt_per_K": {"300 K": [681, 483, 283, 71], "600 K": [338, 426, 315, 104], "900 K": [226, 242, 285, 123]}, "seebeck_coefficient_with_scattering_by_density_of_states_microvolt_per_K": {"300 K": [720, 523, 324, 107], "600 K": [453, 493, 357, 141], "900 K": [367, 370, 346, 158]}, "seebeck_coefficient_by_axis_microvolt_per_K": {"a": {"300 K": [581, 400, 197, -41], "600 K": [-584, -552, 101, -1], "900 K": [-463, -468, -466, -48]}, "b": {"300 K": [604, 424, 221, -7], "600 K": [-581, -536, 137, 29], "900 K": [-456, -460, -439, -1]}, "c": {"300 K": [682, 484, 284, 71], "600 K": [430, 458, 316, 105], "900 K": [293, 300, 300, 123]}}, "conductivity_over_relaxation_time_1e18_per_ohm_m_s": {"300 K": [0.039, 0.39, 3.9, 38], "600 K": [0.32, 0.53, 3.8, 38], "900 K": [2.3, 2.4, 4.7, 37]}, "conductivity_over_relaxation_time_by_axis_1e18_per_ohm_m_s": {"a": {"300 K": [0.00043, 0.0042, 0.038, 0.1], "600 K": [0.041, 0.024, 0.022, 0.081], "900 K": [0.29, 0.26, 0.13, 0.072]}, "b": {"300 K": [0.00047, 0.0046, 0.043, 0.18], "600 K": [0.047, 0.027, 0.029, 0.14], "900 K": [0.33, 0.3, 0.15, 0.12]}, "c": {"300 K": [0.12, 1.1, 12, 110], "600 K": [0.88, 1.5, 11, 110], "900 K": [6.3, 6.8, 14, 110]}}, "undoped_seebeck_coefficient_microvolt_per_K": {"300 K": 555, "600 K": 316, "900 K": 224}, "undoped_seebeck_coefficient_with_scattering_by_density_of_states_microvolt_per_K": {"300 K": 152, "600 K": 440, "900 K": 366}, "undoped_seebeck_coefficient_by_axis_microvolt_per_K": {"a": {"300 K": -936, "600 K": -582, "900 K": -463}, "b": {"300 K": -935, "600 K": -580, "900 K": -456}, "c": {"300 K": 780, "600 K": 419, "900 K": 292}}, "undoped_conductivity_over_relaxation_time_1e18_per_ohm_m_s": {"300 K": 0.0011, "600 K": 0.31, "900 K": 2.3}, "undoped_conductivity_over_relaxation_time_by_axis_1e18_per_ohm_m_s": {"a": {"300 K": 0.0002, "600 K": 0.044, "900 K": 0.29}, "b": {"300 K": 0.00022, "600 K": 0.05, "900 K": 0.33}, "c": {"300 K": 0.0027, "600 K": 0.83, "900 K": 6.2}}, "undoped_carriers_of_each_sign_per_cm3": {"300 K": 2.1e+16, "600 K": 6.4e+18, "900 K": 4.9e+19}, "fermi_level_below_the_valence_band_top_eV": {"300 K": [-0.15, -0.09, -0.03, 0.07], "600 K": [-0.24, -0.2, -0.09, 0.07], "900 K": [-0.22, -0.22, -0.15, 0.07]}, "conductivity_mass_in_electron_masses": {"300 K": [0.73, 0.73, 0.73, 0.74], "600 K": [0.74, 0.74, 0.74, 0.75], "900 K": [0.75, 0.75, 0.75, 0.76]}, "seebeck_mass_in_electron_masses": {"300 K": [4.3, 4.3, 4.1, 2.4], "600 K": [2.8, 2.8, 2.7, 1.9], "900 K": [2.1, 2.1, 2.1, 1.6]}, "highest_power_factor_over_relaxation_time_1e10_W_per_m_K2_s": {"300 K": 40, "600 K": 56, "900 K": 67}, "doping_at_that_power_factor_per_cm3": {"300 K": 3e+20, "600 K": 4e+20, "900 K": 5e+20}, "seebeck_coefficient_at_that_power_factor_microvolt_per_K": {"300 K": 184, "600 K": 186, "900 K": 180}, "gap_of_these_bands_eV": 0.48}, "structure": {"cell": {"a": 7.112, "b": 9.937, "c": 3.173}, "sites": [["Zn", "2a", 0, 0, 0], ["Pt", "2b", 0.5, 0, 0], ["Pt", "4f", 0.25, 0.25, 0.5], ["O", "4j", 0, 0.1493, 0.5], ["O", "8p", 0.211, 0.3722, 0]], "relaxed_in": "r²SCAN", "starting_structure": "a calculated one from the Materials Project"}, "ground_state": {"method": "r²SCAN", "program": "dft", "energy_above_hull_meV_per_atom": 0, "magnetic_order": "none"}, "notes_on_the_results": {"notes": ["The undoped crystal's own electrons and holes change the coefficient by 10 μV/K or more up to 10¹⁹ per cm³ at 600 K and up to 10²⁰ at 900 K, and the second set's often at heavier doping and lower temperature too. Those values hang on the gap, and on giving electrons and holes the same relaxation time. r²SCAN usually makes a gap too narrow. HSE06 gives these bands a gap of 1.12 eV.", "The bands have a gap of 0.48 eV, against a gap of 0.55 eV without spin–orbit coupling.", "Within 0.3 eV of their top, the valence bands have maxima at the zone-boundary point k = (0, 1, 0.5) (one valley). Here k is in the reciprocal axes of the conventional cell. Valleys with a barrier of under 15 meV between them count as one. Where two bands cross, the interpolation can make the crossing look like a valley.", "The sums count the calculated bands' states within 1.2 eV of the band edges, with BoltzTraP2's limit on the Fermi function's argument (fd._FD_XMAX) set to 60. For the second set, our script finds the mean squared velocity at each energy in bins of 0.005 meV, on up to eight randomly shifted k-meshes.", "BoltzTraP2 interpolated the bands from 516 k-points that symmetry leaves distinct, and misses further points near the edges by about 1 meV. As a check, the sums were repeated with those further points in the interpolation, with other random shifts. That changes the given tables of Seebeck coefficients and conductivities by 1% or less, with a coefficient's size taken as at least 86 μV/K and at most 500.", "The values without an axis are for grains of all orientations side by side. It can conduct under 5% as well along a and along b as it does at best, so the coefficient there is of little use, and a few carriers of the other sign can set it."]}, "run_times": {"this_property": ["r²SCAN+SOC single point with band energies, 4 runs (10 atoms, 150 k-points): from 10 s (bands at 25 k-points) to 32 s (bands at 254 k-points) on 16 vCPUs (AMD EPYC), summing to 80 s.", "BoltzTraP2, band interpolation and Boltzmann transport, 2 runs (10 atoms, 5 bands): 46 s (516 irreducible k-points) and 50 s (548 irreducible k-points) on 4 vCPUs (Intel Xeon).", "BoltzTraP2, band interpolation and search for valleys (10 atoms, 5 bands, 516 irreducible k-points): 18 s on 4 vCPUs (Intel Xeon).", "Together these used 29 vCPU-minutes."]}}